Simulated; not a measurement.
{"formula": "LaYPt2Si2", "space_group": "P-3m1", "property": "optical response and colour of a metal", "method": {"name": "r²SCAN", "program": "dft", "known_error": "In our tests on 21 metals, its reflectance near 633 nm missed the measured one by 4 percentage points in the median, but by 19 to 28 in copper, TiN and AuAl₂, and in an earlier test by 38 in VN."}, "notes": ["The spectrum is that of independent particles, without local fields or spin–orbit coupling. The free electrons' damping isn't calculated, but taken as 0.1 eV. The transitions between bands are smeared by 0.1 eV, and their lifetimes, which would smooth peaks and dips, are left out.", "A reflectance is a flat surface's at normal incidence, and the colour is that of its mirror reflection in daylight. They and ε are means over polarisations. The film is free-standing and has that mean ε, and the sunlight is AM1.5G. The sphere is far smaller than the wavelength, and a value for a range is a mean over photon energy.", "r²SCAN misplaces the f levels of La, so the transitions from or to them are unreliable.", "The lowest plasmon is taken as the first energy at which ε₁ rises through zero with an ε₂ under 2, or under 5 if that zero is sharp. The strongest peak of energy loss can lie far higher. Over 8 eV ε₁ often grazes zero, so the plasmon can be many eV wide, and another zero could have counted. Its energy hasn't been tested against measurement."], "values": {"unscreened_plasma_energy_of_free_electrons_eV": 4.76, "least_unscreened_plasma_energy_over_polarisations_eV": 3.03, "polarisation_of_plasmon_and_onset": "across c", "lowest_plasmon_eV": 14.97, "interband_onset_eV": null, "reflectance_percent": {"450 nm": 32, "550 nm": 55, "633 nm": 64, "650 nm": 65}, "permittivity_at_633_nm": {"ε1": -7.8, "ε2": 10}, "interband_ε2": {"0.5 eV": 56, "0.75 eV": 44, "1 eV": 27, "1.25 eV": 22, "1.5 eV": 21, "2 eV": 9.4, "3 eV": 6.7, "5 eV": 7.0}, "plasmonic_quality_−ε1/ε2_at_633_nm": 0.77, "colour_CIELAB": {"L*": 79, "a*": 1, "b*": 24, "C*": 24}, "sunlight_absorbed_by_an_opaque_piece_percent": 40, "daylight_through_a_10_nm_film_percent": 47, "width_of_hyperbolic_range_eV": 0.0, "absorption_of_a_small_sphere_in_water_um2_per_um3": {"400 to 700 nm": 28, "700 to 1350 nm": 5.8}, "mean_interband_ε2_from_800_to_2500_nm": 33}, "structure": {"cell": {"a": 4.165, "c": 8.456}, "sites": [["La", "1a", 0, 0, 0], ["Y", "1b", 0, 0, 0.5], ["Pt", "2d", "1/3", "2/3", 0.2658], ["Si", "2d", "1/3", "2/3", 0.7387]], "relaxed_in": "r²SCAN", "starting_structure": "a calculated one from the Alexandria database"}, "ground_state": {"method": "r²SCAN", "program": "dft", "energy_above_hull_meV_per_atom": 32, "magnetic_order": "none"}, "notes_on_the_results": {"notes": ["The free electrons' plasma energy is 4.76 eV (5.4 across c and 3.0 along c). The plasmon is given for light polarised across c, where the crystal conducts best. That polarisation's ε₁ first rises through zero at 2.74 eV, but with an ε₂ of 6.0 that is too damped to count as a plasmon. The lowest zero that is sharp, or has little loss, is the plasmon at 14.97 eV.", "Up to 8 eV, the mean ε₂ of the transitions between bands has local peaks of 59 at 0.6 eV, 8.4 at 3.8 eV and 8.3 at 5.6 eV. For light polarised across c, the ε₂ of the transitions between bands is already over 1 at 0.3 eV, the lowest energy that is looked at, so no onset is given. A clear window, in which it stays under 1 just above the plasmon, is looked for only where the plasmon lies under 5 eV.", "At 633 nm, by axis, ε is −11 + 9.1i across c and −1.6 + 12i along c. Depending on the polarisation, it reflects 71% across c and 48% along c, a contrast of 23 points.", "Between 0.5 and 5 eV, a small sphere of it in water absorbs with its most prominent peak at 2.50 eV, where its cross-section for each volume is 41 μm² per μm³ and ε is −2.9 + 5.5i for the polarisation that absorbs most. The sphere's plasmon needs ε₁ near −3.5 and a small ε₂.", "From 6.73 eV to 7.95 eV, ε₁ is negative for one polarisation and positive for another, and that is the widest of several such stretches. But to count as hyperbolic it has to be larger in size than ε₂ in both, and no such range is 0.05 eV wide. Within that stretch it comes nearest at 7.32 eV, where ε is −1.6 + 5.9i across c and 1.4 + 5.2i along c."]}, "run_times": {"this_property": ["r²SCAN single point with independent-particle optics (6 atoms, 540 k-points, 99 bands, k·p interpolation between the k-points): 67 s on 4 vCPUs (AMD EPYC)."]}}